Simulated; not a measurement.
{"formula": "Ba2Pt3AuGa4", "space_group": "P-4m2", "property": "Mössbauer parameters", "of": {"nucleus": "197Au"}, "method": {"name": "r²SCAN", "program": "dft", "known_error": "Those of linear gold(I) were 11 to 38% too small, and those of square-planar gold(III) up to 1.9 mm/s off, most of all where the measured one is near zero."}, "notes": ["Spin–orbit coupling is left out, which can move the gradients at and beside Pt and Au. In our tests it moved some heavy elements' by next to nothing, and Bi's in Bi₂Se₃ by over half.", "The line was fitted to shifts from −1.47 to +2.45 mm/s, so one outside that range may be further off."], "structure": {"cell": {"a": 4.572, "c": 10.266}, "sites": [["Ba", "2g", 0, 0.5, 0.249], ["Pt", "1a", 0, 0, 0], ["Pt", "2g", 0, 0.5, 0.6214], ["Au", "1b", 0.5, 0.5, 0], ["Ga", "1c", 0.5, 0.5, 0.5], ["Ga", "1d", 0, 0, 0.5], ["Ga", "2g", 0, 0.5, 0.8769]], "relaxed_in": "r²SCAN", "starting_structure": "a calculated one from the Alexandria database"}, "values": {"sites": {"Au": {"isomer_shift_mm_per_s": null, "quadrupole_splitting_mm_per_s": 2.47, "Vzz_1e21_V_per_m2": 23.3, "asymmetry": 0, "Vzz_axis": "along c"}}}, "ground_state": {"method": "r²SCAN", "program": "dft", "energy_above_hull_meV_per_atom": 42, "magnetic_order": "none"}, "notes_on_the_results": {"notes": ["The parameters are for atoms at rest. Velocities are for the γ ray of 77.3 keV. The splitting has the sign of eQVzz, for the ground level's tabulated quadrupole moment Q of +547 mb (Stone, IAEA, INDC(NDS)-0833, 2021).", "At Au the isomer shift comes out as +4.29 mm/s.", "By Löwdin's projections in the DFT code, Au's d orbitals hold 9.60 electrons, and dxy + dx²−y² − (dxz + dyz)/2 − dz² is −0.01, with z along the axis of Vzz. These counts move charge from anions to cations, so they compare only between sites with like neighbours, and to about 0.03 electron. A positive imbalance makes Vzz more positive, but uneven p orbitals, which aren't counted, often outweigh it.", "The isomer shift is against a source in Pt, from the density at the nucleus by a straight line that is fitted to the measured shifts of 12 sites. It misses those by nearly a fifth of their range, so the shift isn't given as a value."]}, "run_times": {"this_property": ["r²SCAN single point with electric field gradients (10 atoms, 1,960 k-points): 83 s on 4 vCPUs (Intel Xeon).", "r²SCAN single point with electric field gradients on a coarser k-mesh as a check (10 atoms, 968 k-points): 32 s on 4 vCPUs (Intel Xeon).", "r²SCAN single point (10 atoms, 432 k-points): 50 s on 4 vCPUs (AMD EPYC).", "Together these used 11 vCPU-minutes."]}}